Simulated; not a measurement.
{"formula": "SrMgB2O5", "space_group": "P2_1/c", "property": "point defect", "of": {"defect": "interstitial O"}, "method": {"name": "r²SCAN supercell at one k-point, searched from several starting structures in PBEsol, corrected for its size, and set against HSE06's band edges", "program": "VASP 6.6.1, with our DFT code for the band edges and the permittivity, and pydefect 0.10.1 for the correction"}, "notes": ["Charges from 0 to −2 were calculated, in a supercell of 144 atoms whose images lie 12.4 Å apart. There, at one mean-value k-point, away from Γ, VASP relaxed nine defect structures with PBEsol, and then, with r²SCAN, the best at each charge that the defect held. A relaxation stops, often at its first step in the second functional, once it is predicted to gain under 4 meV more in the first or 8 meV in the second, and that gain is counted. One that runs out of steps may have up to 50 meV left. The size correction (after Kumagai and Oba) uses a static permittivity of 6.9 to 9.0 by axis.", "The remaining notes are on the crystal's structure and ground state.", "The gap in r²SCAN is typically 20 to 30% too narrow, by our tests."], "caution": "Some of these results are doubtful; see the notes after them.", "values": {"host_band_gap_eV": 6.62, "stable_charges": [0, -1, -2], "further_charges_may_be_stable": true, "transition_levels": [{"charges": "0/-1", "above_valence_band_eV": 2.42, "below_conduction_band_eV": 4.2}, {"charges": "-1/-2", "above_valence_band_eV": 2.7, "below_conduction_band_eV": 3.93}], "formation_energy_with_fermi_level_at_valence_band_top_eV": {"0": 2.59, "-1": 5.01, "-2": 7.7}, "formation_energy_with_fermi_level_in_mid_gap_eV": 1.08, "growth_for_these_energies": {"favours_the_defect": "most", "chemical_potentials_from_elements_at_0_K_eV": {"O": -1.1}, "in_equilibrium_with": ["O₂ gas at 1000 K and 1 bar"]}, "opposite_growth": {"chemical_potentials_from_elements_at_0_K_eV": {"O": -4.36}, "in_equilibrium_with": ["solid Mg₂B₂O₅ from the Materials Project", "solid SrB₄O₇ from the Materials Project", "solid Sr₂Mg(BO₃)₂ from the Materials Project", "solid SrB₆ from the Materials Project"], "adds_to_formation_energy_eV": 3.26}, "unpaired_electrons": {"0": 0, "-1": 1, "-2": 0}, "capture_of_a_carrier": {"charge_before": -1, "captures": "electron", "zero_phonon_line_eV": 3.93, "relaxation_energy_eV": 2.12, "mean_phonon_energy_meV": 75, "huang_rhys_factor": 28.2, "classical_barrier_to_nonradiative_capture_eV": 0.39, "emission_peak_if_radiative_eV": 1.81, "emission_width_at_300_K_eV": 0.99}}, "structure": {"cell": {"a": 6.466, "b": 5.333, "c": 12.036, "beta": 102.59}, "sites": [["Sr", "4e", 0.1852, 0.1097, 0.1905], ["Mg", "4e", 0.347, 0.5857, 0.3945], ["B", "4e", 0.183, 0.0904, 0.4325], ["B", "4e", 0.3558, 0.6334, 0.1172], ["O", "4e", 0.1281, 0.1817, 0.8845], ["O", "4e", 0.1514, 0.6226, 0.8699], ["O", "4e", 0.2849, 0.082, 0.5493], ["O", "4e", 0.3774, 0.6036, 0.2303], ["O", "4e", 0.3978, 0.6493, 0.5666]], "relaxed_in": "r²SCAN", "starting_structure": "a calculated one from the Materials Project"}, "ground_state": {"method": "r²SCAN", "program": "our DFT code", "energy_above_hull_meV_per_atom": 0, "magnetic_order": "none"}, "notes_on_the_results": {"notes": ["Aligned by the mean electrostatic potential, HSE06's valence-band top lies 0.85 eV below r²SCAN's, and its conduction-band bottom 0.26 eV above r²SCAN's, whose gap is 5.51 eV with the supercell's settings. Unless it is said below, a deep level stays put while those edges move, so its depth changes by that edge's shift.", "At a charge of −2, it has 2 B at 1.47 to 1.52 Å and 1 Mg at 2.07 Å. At a charge of −1, with one unpaired electron and 89% of the atoms' spin on two O, it has 1 B at 1.44 Å and 1 Mg at 2.06 Å, and one O atom has moved 0.7 Å away from it. At a charge of 0, it has 1 B at 1.52 Å and 1 O at 1.52 Å.", "From its element at 0 K, whatever else that would form, it costs 1.10 eV less.", "At a charge of −1 the defect can capture an electron from the conduction-band bottom, which frees 3.93 eV. The atoms then move, by 3.8 amu^½ Å in mass-weighted distance, and give 2.12 eV to phonons, so the emission peaks at 1.81 eV. Of that relaxation, 0.41 eV is the correction for the cell's size, mostly for the ions' polarisation beyond it. The motion and its forces are only those within the cell. By the forces that set off that motion, the phonons' mean energy is 75 meV, and so the Huang–Rhys factor is 28. That makes the band 0.94 eV wide at half its height in the cold, and 0.99 eV at 300 K. The two states' parabolas cross 0.39 eV up, which is the classical barrier to capture without light. Any error in HSE06's gap passes into these energies. Stiff modes rule the phonons' mean energy, so the Huang–Rhys factor is a lower bound. The electron is taken from its band's edge, though by this method it first traps itself in this crystal, by 0.75 eV, which would lower the zero-phonon line by as much. In our tests in GaN, this method's emission peaks were 0.15 to 0.9 eV too low.", "No run was made at a positive charge, since the search stops where PBEsol shows no level of the defect's own for more holes, so such a state isn't ruled out.", "O₂ is taken as no richer than at 1000 K and 1 bar, and all else is at 0 K. With the Fermi level less than 2.77 eV below the conduction-band bottom its energy is below zero, so it would form until it had pushed the Fermi level back.", "Each charge's spin was chosen at a k-point that splits degenerate levels, and in PBEsol unless another came close there, so a higher one may be the true one. Only its likeliest places were calculated, so a lower one may have been missed. Only the nearest neighbours are listed, so longer bonds may be left out. HSE06 often makes so wide a gap too narrow, by a few tenths of an eV or, in the widest, by over 2 eV, so levels may lie further from one edge or both than is given, and one just inside the true gap may be missed. The edges' error also passes into the formation energies of charged states, and of those with a shallow or localised carrier."], "on_the_method": {"known_error": "This sort of defect wasn't checked systematically, but donors' levels deeper than 0.1 eV were 0.4 eV from measured ones on average, and anion vacancies' 0.6 eV; formation energies were 0.5 eV off for Schottky and Frenkel pairs, nearly all in halides, and a like calculation of neutral oxygen vacancies was 0.8 eV off."}}, "run_times": {"this_property": ["Our DFT code, r²SCAN single point (36 atoms, 24 k-points): 11 s on 4 vCPUs (AMD EPYC).", "Our DFT code, HSE06 single point with band energies (36 atoms, 12 k-points, bands at 2 k-points): 89 s on 16 vCPUs (AMD EPYC).", "Our DFT code, r²SCAN single point with band energies (36 atoms, 60 k-points, bands at 4 k-points): 10 s on 16 vCPUs (AMD EPYC).", "Our DFT code, r²SCAN DFPT Γ-point phonons, permittivity and Born charges with their ground state (36 atoms, 24 k-points, further k-points of its own for the field's response): 1.8 min on 16 vCPUs (AMD EPYC).", "pydefect, finite-size charge corrections, 9 runs: 2 to 4 s each on 4 vCPUs, summing to 21 s.", "Its runs, timed or not, include those on the perfect crystal, and any on an element, but not those behind its hull of competing phases."]}}